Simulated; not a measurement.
{"formula": "Sc2PTe", "space_group": "R-3m", "property": "optical response and colour of a metal", "method": {"name": "r²SCAN", "program": "dft", "known_error": "In our tests on 21 metals, its reflectance near 633 nm missed the measured one by 4 percentage points in the median, but by 19 to 28 in copper, TiN and AuAl₂, and in an earlier test by 38 in VN."}, "notes": ["The spectrum is that of independent particles, without local fields or spin–orbit coupling. The free electrons' damping isn't calculated, but taken as 0.1 eV. The transitions between bands are smeared by 0.1 eV, and their lifetimes, which would smooth peaks and dips, are left out.", "A reflectance is a flat surface's at normal incidence, and the colour is that of its mirror reflection in daylight. They and ε are means over polarisations. The film is free-standing and has that mean ε, and the sunlight is AM1.5G. The sphere is far smaller than the wavelength, and a value for a range is a mean over photon energy. The dip is the lowest clear local minimum from 390 to 750 nm, and its place is only rough.", "The lowest plasmon is taken as the first energy at which ε₁ rises through zero with an ε₂ under 2, or under 5 if that zero is sharp. The strongest peak of energy loss can lie far higher. Over 8 eV ε₁ often grazes zero, so the plasmon can be many eV wide, and another zero could have counted. Its energy hasn't been tested against measurement."], "caution": "The crystal's structure or ground state is in some doubt; see the notes after the results.", "structure": {"cell": {"a": 3.902, "c": 19.936}, "sites": [["Sc", "6c", 0, 0, 0.2646], ["P", "3a", 0, 0, 0], ["Te", "3b", 0, 0, 0.5]], "relaxed_in": "r²SCAN", "starting_structure": "a calculated one from the Alexandria database"}, "values": {"unscreened_plasma_energy_of_free_electrons_eV": 3.72, "least_unscreened_plasma_energy_over_polarisations_eV": 2.17, "polarisation_of_plasmon_and_onset": "across c", "lowest_plasmon_eV": 17.25, "interband_onset_eV": 0.35, "reflectance_percent": {"450 nm": 32, "550 nm": 33, "633 nm": 35, "650 nm": 36}, "permittivity_at_633_nm": {"ε1": 6.6, "ε2": 10}, "dip_in_reflectance": {"wavelength_nm": 500, "reflectance_percent": 31}, "interband_ε2": {"0.5 eV": 3.5, "0.75 eV": 3.4, "1 eV": 2.4, "1.25 eV": 3.9, "1.5 eV": 6.3, "2 eV": 9.8, "3 eV": 9.2, "5 eV": 8.8}, "colour_CIELAB": {"L*": 64, "a*": 3, "b*": 1, "C*": 3}, "sunlight_absorbed_by_an_opaque_piece_percent": 61, "daylight_through_a_10_nm_film_percent": 44, "width_of_hyperbolic_range_eV": 0.42, "absorption_of_a_small_sphere_in_water_um2_per_um3": {"400 to 700 nm": 12, "700 to 1350 nm": 9.5}, "mean_interband_ε2_from_800_to_2500_nm": 3.8}, "ground_state": {"method": "r²SCAN", "program": "dft", "energy_above_hull_meV_per_atom": 36, "magnetic_order": "none"}, "notes_on_the_results": {"notes": ["The free electrons' plasma energy is 3.72 eV (4.3 across c and 2.2 along c). The plasmon is given for light polarised across c, where the crystal conducts best. That polarisation's ε₁ first rises through zero at 1.18 eV, but with an ε₂ of 4.9 that is too damped to count as a plasmon. With such a loss a zero counts only if its width is under a fifth of its energy, and this one's width is 0.40 eV. The lowest zero that is sharp, or has little loss, is the plasmon at 17.25 eV.", "Up to 8 eV, the mean ε₂ of the transitions between bands has local peaks of 4.1 at 0.6 eV, 11 at 1.8 eV, 12 at 3.8 eV and 7.2 at 7.0 eV. For light polarised across c, the ε₂ of the transitions between bands first reaches 1 at 0.35 eV. A clear window, in which it stays under 1 just above the plasmon, is looked for only where the plasmon lies under 5 eV.", "At 633 nm, by axis, ε is 5.4 + 7.4i across c and 9.2 + 16i along c. Depending on the polarisation, it reflects 31% across c and 45% along c, a contrast of 14 points.", "Between 0.5 and 5 eV, a small sphere of it in water absorbs with its most prominent peak at 1.07 eV, where its cross-section for each volume is 17 μm² per μm³ and ε is −3.2 + 4.7i for the polarisation that absorbs most. By 5 eV that cross-section has risen further, to 52. The sphere's plasmon needs ε₁ near −3.5 and a small ε₂.", "From 0.60 eV to 1.02 eV the crystal is hyperbolic: ε₁ is negative for one polarisation and positive for another, and in both larger in size than ε₂. The loss matters least at 0.67 eV, where ε is −28 + 12i across c and 5.8 + 2.3i along c. Its lower end is set by the positive ε₁, and just beyond it ε is 2.8 + 2.9i along c. Its upper end is set by the negative ε₁, and just beyond it ε is −4.7 + 4.7i across c.", "The remaining notes are on the crystal's structure and ground state.", "The crystal lies 36 meV per atom above another structure of this formula, one built by analogy with a form of Sc₂CTe, in space group P6_3/mmc."]}, "run_times": {"this_property": ["r²SCAN single point with independent-particle optics (4 atoms, 864 k-points, 36 empty bands, k·p interpolation between the k-points): 4.4 min on 4 vCPUs (AMD EPYC)."]}}